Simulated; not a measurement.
{"formula": "Y2MgGeO6", "space_group": "R-3", "property": "elastic stiffness", "method": {"name": "r²SCAN, from the stresses under small strains with the atoms relaxed, at 0 K", "program": "dft", "known_error": "In our tests of r²SCAN on semiconductors and insulators without moments, the bulk modulus was typically 6% from the measured one (167 crystals), and the shear modulus 4%, mostly too high (57)."}, "notes": ["The remaining notes are on the crystal's structure and ground state.", "The gap in r²SCAN is typically 20 to 30% too narrow, by our tests."], "caution": "Some of these results are doubtful; see the notes after them.", "structure": {"cell": {"a": 5.422, "c": 12.884}, "sites": [["Y", "6c", 0, 0, 0.2582], ["Mg", "3a", 0, 0, 0], ["Ge", "3b", 0, 0, 0.5], ["O", "18f", 0.0208, 0.4204, 0.2502]], "relaxed_in": "r²SCAN", "starting_structure": "a calculated one from the Alexandria database"}, "values": {"bulk_modulus_GPa": null, "shear_modulus_GPa": null, "young_modulus_GPa": null, "poisson_ratio": null, "elastically_stable": null, "elastic_constants_GPa": null, "density_g_per_cm3": 5.63}, "ground_state": {"method": "r²SCAN", "program": "dft", "energy_above_hull_meV_per_atom": 52, "magnetic_order": "none"}, "notes_on_the_results": {"notes": ["A strain of about 1% moves atoms by up to 0.29 Å, too far for the stresses to be taken as linear in it, so there are no reliable elastic constants. The crystal is very soft along that motion, or unstable. Atoms of the site O move furthest, one of them roughly along [101], under the strain ε₁ = −1% (x along a and y in the plane of a and b).", "A linear fit to the stresses all the same gives, in GPa, C₁₁ = 180, C₁₂ = 101, C₁₃ = 103, C₃₃ = 284, C₄₄ = 51.6, C₁₄ = 6.7, C₁₅ = −56.4 (atoms relaxed under strains of about 1%, x along a and y in the plane of a and b). By those the crystal would be mechanically unstable, but such a fit can't show that it is. These numbers may be far off, and don't count as results.", "The remaining notes are on the crystal's structure and ground state.", "The crystal lies 52 meV per atom above another structure of this formula, one from our own calculations in space group P2_1/c."]}, "run_times": {"this_property": ["r²SCAN relaxation in a fixed cell for the elastic constants, 4 runs (10 atoms, 162 k-points): from 11 s (5 steps) to 24 s (11 steps) on 16 vCPUs (AMD EPYC), summing to 64 s."]}}